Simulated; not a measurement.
{"formula": "NaTl2NpCl6", "space_group": "C2/m", "property": "refractive index and optical absorption", "method": {"name": "r²SCAN+rVV10 by independent particles, moved to HSE06's gap, without excitons, local fields, phonons or spin–orbit coupling", "program": "dft", "known_error": "We have no test on magnets, and in our tests on 54 other crystals with direct gaps over 1.2 eV, it missed the refractive index measured below the gap by 3% on average."}, "notes": ["In a magnet one shift for all transitions is crude, and those within an ion's own shell, which colour many such crystals, are missing. With Tl and Np, spin–orbit coupling could lower the edge by anything from almost nothing to about 1.2 eV, and no value from this spectrum is corrected for that. If p, d or f levels of Tl and Np form a band edge, spin–orbit coupling mixes them, which can brighten a weak or forbidden transition, though not one that parity forbids, and can shrink the spread between polarisations. r²SCAN+rVV10 misplaces the f levels of Np, so the transitions from or to them are unreliable.", "Spin–orbit coupling, which is left out, splits a partly filled f shell, and may change the gap and this spectrum markedly.", "The onsets share the error of HSE06's gap. We have no test on such magnets, and in our tests on four magnetic dioxides of actinides HSE06 missed the measured gap by 0.3 eV on average.", "The remaining notes are on the crystal's structure and ground state.", "A partly filled 5f shell has several states in r²SCAN, and a calculation can end in one that is up to 0.1 eV per atom above the lowest, with another gap and another ranking of the magnetic orders.", "The ground state's moments on neptunium are the spins alone, without the orbital moments that spin–orbit coupling brings. The real moments on neptunium, and their order, may be quite different, or they may vanish.", "r²SCAN puts the filled 5f levels of neptunium too high and the empty ones too low, so the real gap may be much wider than r²SCAN's, as it was by 1.5 to 2 eV in our tests of three dioxides.", "With spin–orbit coupling a gap in r²SCAN+rVV10 is usually too narrow, so it needn't be nearer the real one than the gap without.", "r²SCAN+rVV10 can choose the wrong magnetic order, or give one to a crystal that really has none."], "caution": "The crystal's structure or ground state is in some doubt; see the notes after the results.", "structure": {"cell": {"a": 12.775, "b": 7.355, "c": 7.649, "beta": 125.16}, "sites": [["Na", "2a", 0, 0, 0], ["Tl", "4i", 0.259, 0, 0.7809], ["Np", "2d", 0, 0.5, 0.5], ["Cl", "4i", 0.2483, 0, 0.3493], ["Cl", "8j", 0.0604, 0.249, 0.8083]], "relaxed_in": "r²SCAN+rVV10", "starting_structure": "a calculated one from the Alexandria database"}, "values": {"refractive_index_at_long_wavelengths": 1.84, "electronic_permittivity": 3.38, "refractive_index_at_589_nm": 1.88, "refractive_index_at_589_nm_by_polarisation": {"along b": 1.86, "along a": 1.87, "perpendicular to the ab plane": 1.91}, "birefringence_at_long_wavelengths": 0.04, "birefringence_at_589_nm": 0.049, "abbe_number": 28, "onset_of_direct_absorption_at_1_per_μm_eV": 3.71, "onset_above_band_gap_eV": 0.69, "onset_of_direct_absorption_at_10_per_μm_eV": 4.61, "direct_absorption_at_589_nm_per_μm": 0, "efficiency_of_an_ideal_solar_cell_0.5_μm_thick_by_direct_absorption_percent": 1.2}, "ground_state": {"method": "r²SCAN+rVV10", "program": "dft", "energy_above_hull_meV_per_atom": 35, "magnetic_order": "antiferromagnetic", "kind_of_order_is_decided_in_this_method": false}, "notes_on_the_results": {"notes": ["Every transition is moved up by 1.25 eV, which makes the least direct gap 3.06 eV, as in HSE06. The band gap in HSE06 is 3.02 eV, and without phonons nothing is absorbed between the two.", "The transition across r²SCAN+rVV10's least direct gap is forbidden or nearly so: its Kane energy 2|p|²/m is under 0.01 eV. The first transition at that point whose mean Kane energy is 1 eV or more lies 2.75 eV higher.", "Direct absorption that is under 1 per μm, but can still matter in a thick piece, begins at the least direct gap of 3.06 eV.", "Some polarisation reaches 1 per μm at 3.44 eV, and at 3.93 eV all of them do, a spread of 0.49 eV. The first polarisation lies nearly perpendicular to the ab plane and the last nearly perpendicular to the ac plane, 88° apart. In between, the strongest absorption falls back to 0.96 per μm, at 3.50 eV.", "Up to 10 eV, the mean ε₂, smoothed by 0.1 eV, has peaks of 0.79 at 4.6 eV and 6.9 at 8.0 eV.", "Sunlight (AM1.5G) offers 1.8 mA/cm² above the band gap of 3.02 eV, of which a film 500 nm thick on a mirror, with no reflection at its front, absorbs 0.5. With only the radiative loss of a perfect absorber with that gap, a film's efficiency would be 1.2%.", "The remaining notes are on the crystal's structure and ground state.", "The magnetic order is undecided, since the orders that were compared may have ended in different structures or states.", "Against the structure on which the magnetic orders were first compared, the lowest one's relaxation strains the crystal by up to 2.0% and shifts atoms by up to 0.07 Å."]}, "run_times": {"this_property": ["HSE06 single point with band energies, 2 runs (20 atoms, 18 k-points, bands at 8 k-points, spin-polarised): 15 min each on 32 vCPUs (Intel Xeon).", "PBEsol+U single point, with its SCF unconverged (20 atoms, 4 k-points, spin-polarised): 98 s on 4 vCPUs (Intel Xeon).", "PBEsol+U single point, 2 runs (20 atoms, 4 k-points, spin-polarised): 19 s to 8.4 min each on 4 vCPUs (Intel Xeon).", "PBEsol+U search for the lowest filling of the orbitals (20 atoms, 4 k-points, spin-polarised, light settings): 3.1 min on 4 vCPUs (Intel Xeon).", "r²SCAN+rVV10 single point with independent-particle optics, 2 runs (20 atoms, 64 k-points, spin-polarised): 3.4 min (1 k-point for the optics, 62 empty bands) and 49 min (128 empty bands, k·p interpolation between the k-points) on 16 vCPUs (Intel Xeon).", "Together these used 31 vCPU-hours."]}}